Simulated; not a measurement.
{"formula": "NaBaBi", "space_group": "P-62m", "property": "refractive index and optical absorption", "method": {"name": "r²SCAN+rVV10 by independent particles, moved to HSE06's gap, without excitons, local fields, phonons or spin–orbit coupling", "program": "dft", "known_error": "In our test on PbTe, whose gap spin–orbit coupling nearly closes, this method falsely made it a solar cell of 28% efficiency."}, "notes": ["If p, d or f levels of Bi form a band edge, spin–orbit coupling mixes them, which can brighten a weak or forbidden transition, though not one that parity forbids.", "The onsets share the error of HSE06's gap. In our tests on 56 compounds of Tl, Pb or Bi, HSE06 without spin–orbit coupling missed the measured gap by 0.5 eV on average, and was usually too wide.", "The remaining notes are on the crystal's structure and ground state.", "The ground state's two gaps alone don't show whether spin–orbit coupling has inverted the bands.", "Without spin–orbit coupling, the gap in r²SCAN+rVV10 of a compound of Pb, Bi or Po can be far wider than the real one, as it is in PbTe and Bi₂Te₃.", "With spin–orbit coupling a gap in r²SCAN+rVV10 is usually too narrow, unless the bands are inverted, so it needn't be nearer the real one than the gap without."], "caution": "Some of these results are doubtful; see the notes after them.", "values": {"refractive_index_at_long_wavelengths": 3.16, "electronic_permittivity": 9.99, "refractive_index_at_589_nm": 4.01, "refractive_index_at_589_nm_by_polarisation": {"across c": 4.21, "along c": 3.57}, "birefringence_at_long_wavelengths": 0.028, "birefringence_at_589_nm": 0.635, "abbe_number": null, "onset_of_direct_absorption_at_1_per_μm_eV": 1.14, "onset_above_band_gap_eV": 0.24, "onset_of_direct_absorption_at_10_per_μm_eV": 1.75, "direct_absorption_at_589_nm_per_μm": 22, "efficiency_of_an_ideal_solar_cell_0.5_μm_thick_by_direct_absorption_percent": 24.2}, "structure": {"cell": {"a": 8.6, "c": 5.125}, "sites": [["Na", "3f", 0.2404, 0, 0], ["Ba", "3g", 0.5811, 0, 0.5], ["Bi", "1b", 0, 0, 0.5], ["Bi", "2c", "1/3", "2/3", 0]], "relaxed_in": "r²SCAN+rVV10", "starting_structure": "a measured one from the Crystallography Open Database"}, "ground_state": {"method": "r²SCAN+rVV10", "program": "dft", "energy_above_hull_meV_per_atom": 0, "magnetic_order": "none"}, "notes_on_the_results": {"notes": ["Spin–orbit coupling takes much of HSE06's gap, so this spectrum, which lacks it, may be far from the real one.", "Every transition is moved up by 0.02 eV, which makes the least direct gap 0.90 eV, as in HSE06. That is also its band gap.", "The transition across r²SCAN+rVV10's least direct gap, at Γ, is weak: its Kane energy 2|p|²/m is 0.75 eV, as a mean over polarisations (0.00 across c and 2.2 along c). The first transition at that point whose mean Kane energy is 1 eV or more lies 0.23 eV higher.", "The polarisations' onsets lie close together: their spread, from where one reaches 1 per μm to where all do, is 0.07 eV.", "Up to 8 eV, the mean ε₂, smoothed, has a peak of 19 at 2.8 eV.", "Light of 589 nm lies above the direct gap, so the index there is the real part of a complex one, which we haven't tested and which can change fast with the wavelength. The mean index rises by 0.4070 from 656 to 486 nm, for an Abbe number of 7.4, which doesn't count, since the crystal absorbs at or near those wavelengths.", "Sunlight (AM1.5G) offers 52.1 mA/cm² above the band gap of 0.90 eV, of which a film 500 nm thick on a mirror, with no reflection at its front, absorbs 43.2. With only the radiative loss of a perfect absorber with that gap, a film's efficiency would be 24.2%.", "Spin–orbit coupling, which is left out, narrows the least direct gap by 0.45 eV, and may move the onsets by as much. A solar cell's efficiency could be far from this one.", "Spin–orbit coupling may invert these bands, which would make this spectrum's edge false."]}, "run_times": {"this_property": ["HSE06 single point with band energies (9 atoms, 96 k-points, bands at 2 k-points): 49 s on 16 vCPUs (AMD EPYC).", "r²SCAN+rVV10 single point with independent-particle optics, 2 runs (9 atoms, 112 k-points): 31 s (1 k-point for the optics, 31 empty bands) and 6.7 min (71 empty bands) on 4 vCPUs (AMD EPYC).", "Together these used 42 vCPU-minutes."]}}